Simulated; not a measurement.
{"formula": "Ba4SrAu5", "space_group": "P4/mmm", "property": "plasma frequency and Fermi velocity", "method": {"name": "r²SCAN", "program": "The DFT code and BoltzTraP2 26.3.1", "known_error": "In our tests on 28 metals, its plasma frequencies missed the measured ones by 13% in the median and were mostly too high, most of all in the magnets Fe and FeSn, at 1.7 and 2.6 times the measured."}, "notes": ["BoltzTraP2 interpolated the bands from 1197 irreducible k-points. The sums over the Fermi surface are at 300 K, without spin–orbit coupling. The plasma frequency is Drude's, unscreened. All electrons are taken to have one mean free path λ, which isn't calculated. Correlations that make electrons heavier are left out."], "values": {"plasma_frequency_eV": 4.49, "rms_fermi_velocity_1e5_m_per_s": 5.5, "resistivity_times_mean_free_path_1e-16_ohm_m2": 14.5, "lowest_plasma_frequency_eV": 4.31, "highest_plasma_frequency_eV": 4.58, "resistivity_times_mean_free_path_along_best_axis_1e-16_ohm_m2": 13.4, "resistivity_times_mean_free_path_along_worst_axis_1e-16_ohm_m2": 17.4}, "structure": {"cell": {"a": 3.955, "c": 19.712}, "sites": [["Ba", "2g", 0, 0, 0.1948], ["Ba", "2g", 0, 0, 0.3983], ["Sr", "1a", 0, 0, 0], ["Au", "1d", 0.5, 0.5, 0.5], ["Au", "2h", 0.5, 0.5, 0.0897], ["Au", "2h", 0.5, 0.5, 0.2968]], "relaxed_in": "r²SCAN", "starting_structure": "a calculated one from the Alexandria database"}, "ground_state": {"method": "r²SCAN", "program": "dft", "energy_above_hull_meV_per_atom": 35, "magnetic_order": "none"}, "notes_on_the_results": {"notes": ["The plasma frequency is 4.58 eV in the ab plane and 4.31 along c, with a root mean square of 4.49. On their own k-mesh, these sums have 0.79 states per eV and atom at the Fermi level.", "The resistivity times λ is 13.4 × 10⁻¹⁶ Ω m² in the ab plane and 17.4 along c, with a harmonic mean of 14.5."]}, "run_times": {"this_property": ["r²SCAN single point with band energies (10 atoms, 144 k-points, bands at 44 k-points): 27 s on 4 vCPUs (AMD EPYC).", "r²SCAN single point with band energies, 9 runs (10 atoms, 144 k-points): from 14 s (bands at 200 k-points) to 26 s (bands at 598 k-points) on 16 vCPUs (AMD EPYC), summing to 3.2 min.", "BoltzTraP2, band interpolation and Boltzmann transport, 5 runs (10 atoms, 10 bands): from 13 s (44 irreducible k-points) to 26 s (1,197 irreducible k-points) on 4 vCPUs (Intel Xeon), summing to 83 s.", "Together these used 58 vCPU-minutes."]}}